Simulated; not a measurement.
{"formula": "Mn3O4", "space_group": "C2/m", "property": "band gap", "method": {"name": "HSE06, without phonons or spin–orbit coupling", "program": "dft", "known_error": "In our tests on 44 magnetic insulators of 3d metals, HSE06 missed the measured gap, mostly an edge of absorption, by 0.7 eV on average, and was usually too wide."}, "notes": ["The least direct gap is taken within one spin.", "Coordinates of k are in the reciprocal axes of the conventional cell.", "The remaining notes are on the crystal's structure and ground state.", "r²SCAN+U can choose the wrong magnetic order, or give one to a crystal that really has none."], "values": {"band_gap_eV": 2.25, "gap_type": "between opposite spins", "valence_top_at": "Γ", "conduction_bottom_at": "zone-boundary point k = (1, 0, 0)", "least_direct_gap_eV": 2.43, "least_direct_gap_at": "zone-boundary point k = (1, 0, 0)", "sizes_of_the_largest_moments_within_atomic_spheres_μB": {"Mn": 4.03, "O": 0.13}}, "measured": ["Measured on Mn3O4 (hausmannite, I41/amd): ordered moment 3.25 μB (for Mn, 4.7 K, octahedral B' site).", "Measured on Mn3O4 (hausmannite, I41/amd): ordered moment 3.05 μB (for Mn, 29 K, octahedral B site).", "Measured on Mn3O4 (hausmannite, I41/amd): ordered moment 4.34 μB (for Mn, 4.7 K, tetrahedral A site)."], "structure": {"cell": {"a": 10.363, "b": 6.081, "c": 6.094, "beta": 125.53}, "sites": [["Mn", "2a", 0, 0, 0], ["Mn", "2c", 0, 0, 0.5], ["Mn", "4e", 0.25, 0.25, 0], ["Mn", "4i", 0.38, 0, 0.6237], ["O", "4i", 0.2226, 0, 0.7152], ["O", "4i", 0.2647, 0, 0.2121], ["O", "8j", 0.018, 0.2203, 0.7874]], "relaxed_in": "r²SCAN+U (U = 1.7 eV on Mn)", "starting_structure": "a guess, made by putting other elements into another crystal's structure, and relaxing or resizing it with learned potentials"}, "ground_state": {"method": "r²SCAN+U", "program": "dft", "energy_above_hull_meV_per_atom": 27, "band_gap_eV": 0.98, "magnetic_order": "ferrimagnetic"}, "notes_on_the_results": {"notes": ["The valence top is in the spin of the negative moments, and the conduction bottom in the other.", "The remaining notes are on the crystal's structure and ground state.", "The crystal lies 27 meV per atom above another structure of this formula, a measured one (COD 9001963) in space group I4_1/amd."]}, "run_times": {"this_property": ["HSE06 single point with band energies (14 atoms, 48 k-points, bands at 6 k-points, spin-polarised): 26 s on 16 vCPUs (AMD EPYC)."]}}